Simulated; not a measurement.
{"formula": "Pu2O(AsO4)2", "space_group": "C222_1", "property": "relaxed structure and formation energy", "method": {"name": "r²SCAN+U (U = 1 eV on Pu)", "program": "dft", "known_error": "On 18 oxides and halides of Np and Pu in our tests, each left out of the fit of its elements' energies, it missed measured formation enthalpies by 0.04 eV per atom on average, but, partly against estimated enthalpies, it put some halides 0.05 to 0.27 too low."}, "notes": ["A learned potential took the relaxation's first steps, and DFT finished it. No distortion of lower symmetry was looked for, except any that an order of spins or orbitals brings, so the crystal may be unstable against one.", "The values with spin–orbit coupling rest on a further run, with no atom moved and the spins started along c. All the others leave it out.", "The hull is built from a list of measured and predicted phases of these elements, in the same method. Most of those were relaxed by a learned potential and then loosely by DFT, which in a few left the potential's cell as it was.", "The energies of the metals with a U, and of O₂, F₂ and Cl₂, each have a shift that is fitted to measured formation enthalpies.", "The density takes Pu's mass number as 244.", "A label such as O1 counts that element's sites, in the structure's order.", "The formation energy is relative to Pu's fitted energy, black As (not its usual form) and O₂'s fitted energy.", "The moments on plutonium are the spins alone, without the orbital moment, which opposes the spin and is usually as large or larger. The real moments on plutonium, and their order, may be quite different, or they may vanish.", "Plutonium has no stable isotope, so this crystal is radioactive.", "The formation energy isn't corrected for spin–orbit coupling.", "In our tests on NpO₂ and PuO₂, the gap in r²SCAN+U was 0.9 to 1.4 eV too narrow (against the measured gaps in McCleskey et al., J. Appl. Phys. 113, 013515, 2013).", "r²SCAN+U can choose the wrong magnetic order, or give one to a crystal that really has none."], "caution": "Some of these results are doubtful; see the notes after them.", "values": {"formation_energy_eV_per_atom": -2.411, "energy_above_hull_meV_per_atom": 0, "band_gap_eV": 1.63, "gap_is_direct": false, "least_direct_gap_eV": 1.66, "density_g_per_cm3": 6.08, "volume_Å3_per_atom": 16.43, "magnetic_order": "ferromagnetic", "kind_of_order_is_decided_in_this_method": false, "net_moment_μB_per_formula_unit": 8.0, "band_gap_with_spin_orbit_eV": 1.61, "dimensions_of_bonding": 3, "is_polar": false, "nearest_neighbours_Å": {"As–O": 1.66, "Pu–O": 2.07}, "neighbours": {"Pu": "7 O at 2.07 to 2.50 Å [distorted PuO₇ pentagonal bipyramid]", "As": "4 O at 1.66 to 1.71 Å [AsO₄ tetrahedron, angles 96 to 114°]", "O1": "2 Pu at 2.07 Å (171° apart)", "O2 and O3": "1 As at 1.70 to 1.71 Å and 2 Pu at 2.33 to 2.50 Å", "O4 and O5": "1 As at 1.66 to 1.67 Å and 1 Pu at 2.22 to 2.23 Å"}, "lowest_mixture_of_other_formulas": [{"formula": "PuAs2O7", "space_group": "P2_1/c", "share_of_atoms": 0.769, "formation_energy_eV_per_atom": -2.048, "structure_is_by_analogy": true}, {"formula": "PuO2", "space_group": "Fm-3m", "share_of_atoms": 0.231, "formation_energy_eV_per_atom": -3.613, "structure_is_from": "the Materials Project"}], "energy_above_that_mixture_meV_per_atom": -2}, "structure": {"cell": {"a": 7.127, "b": 9.325, "c": 12.853}, "sites": [["Pu", "8c", 0.237, 0.2026, 0.0645], ["As", "8c", 0.2317, 0.4008, 0.8559], ["O", "4a", 0.2596, 0, 0], ["O", "8c", 0.0633, 0.2977, 0.9138], ["O", "8c", 0.086, 0.1647, 0.4272], ["O", "8c", 0.1952, 0.4247, 0.1246], ["O", "8c", 0.2445, 0.13, 0.2292]], "relaxed_in": "r²SCAN+U (U = 1 eV on Pu)", "before_relaxation": {"source": "a guess, made by putting other elements into another crystal's structure, and relaxing or resizing it with learned potentials", "space_group": "Cmce", "cell": {"a": 7.176, "b": 9.257, "c": 12.994}, "sites": [["Pu", "8f", 0, 0.2035, 0.065], ["As", "8f", 0, 0.1044, 0.3551], ["O", "4a", 0, 0, 0], ["O", "8f", 0, 0.0734, 0.6204], ["O", "8f", 0, 0.1306, 0.2281], ["O", "16g", 0.1768, 0.1901, 0.4189]]}}, "notes_on_the_results": {"notes": ["The crystal's relaxation began in space group Cmce with 26 atoms in the primitive cell, and didn't keep that symmetry.", "Through its 7 O, Pu shares edges with 2 Pu and 1 As, and corners with 1 Pu and 4 As. Through its 4 O, As shares an edge with 1 Pu, and corners with 4 Pu.", "No other structure of this formula was found to lie lower.", "The magnetic order is undecided, since the lowest states are too close to rank with confidence.", "Occupations of the f shells' natural orbitals, out of 1 for each spin, with U = 1 eV on Pu: Pu, majority 0.99 × 2, 0.98 × 2, 0.17, 0.12, 0.10 and minority 0.13, 0.09, 0.08, 0.06, 0.03 × 2, 0.01. These 5f orbitals are found without spin–orbit coupling, which would mix them, so the real states are combinations of them.", "The electrons with a U may settle in several states, and this is the lowest that a search found in this cell. The orbitals with a U have less symmetry than the starting structure, and the atoms were free to follow. An order of f orbitals can distort a crystal far more here than it really does.", "The band gap is indirect, from Γ to the zone-boundary point k = (0.5, 0.5, 0). Both edges of the gap belong to the majority spin. The least direct gap within one spin lies at Γ. Here k is in the reciprocal axes of the conventional cell."]}, "run_times": {"relaxation_and_ground_state": ["The learned potential PET-OMat, first guess at the structure, which DFT may not use (26 atoms): 10 s on 4 vCPUs (AMD EPYC).", "r²SCAN+U single point, 8 runs (26 atoms, spin-polarised): from 61 s to 16 min (both of those: 16 k-points, light settings) on 4 vCPUs (Intel Xeon), summing to 50 min.", "r²SCAN+U single point, 17 runs (spin-polarised): from 81 s (26 atoms, 24 k-points, light settings) to 84 min (104 atoms, 16 k-points, light settings) on 16 vCPUs, summing to 3.6 h.", "r²SCAN+U single point, 2 runs (26 atoms, 96 k-points, spin-polarised): 13 to 15 min each on 32 vCPUs (Intel Xeon).", "r²SCAN+U search for the lowest filling of the orbitals, 3 runs (26 atoms, 8 k-points, spin-polarised, light settings): 3.4 to 25 min each on 4 vCPUs (Intel Xeon), summing to 39 min.", "r²SCAN+U relaxation, with its SCF unconverged, 2 runs (26 atoms, spin-polarised): 3.6 min (20 k-points) and 25 min (24 k-points, 11 steps) on 16 vCPUs (Intel Xeon).", "r²SCAN+U relaxation, 3 runs (26 atoms, spin-polarised): from 3.7 min (24 k-points, 2 steps) to 59 min (24 k-points, 18 steps) on 16 vCPUs (Intel Xeon), summing to 79 min.", "r²SCAN+U single point with band energies, 3 runs (26 atoms, spin-polarised): from 96 s (16 k-points, bands at 13 k-points) to 6.2 min (96 k-points, bands at 55 k-points) on 16 vCPUs, summing to 10 min.", "r²SCAN+U+SOC single point with band energies (26 atoms, 16 k-points, bands at 13 k-points): 13 min on 16 vCPUs (Intel Xeon).", "Together these used 113 vCPU-hours."]}}